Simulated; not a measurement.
{"formula": "VFeRhIr", "space_group": "I-4m2", "property": "altermagnetism and spin splitting", "method": {"name": "r²SCAN", "program": "dft", "known_error": "Its classing of a given order agreed with a second analysis for all 137 antiferromagnets in our tests, so it is as sure as the calculated order and structure."}, "notes": ["In the calculated order, spins are opposed in all of the Fe–V pairs at 2.75 Å and in none at 3.54 Å. The real crystal's pattern can be another.", "The values leave out spin–orbit coupling.", "The remaining notes are on the crystal's structure and ground state.", "r²SCAN puts the magnetic metals Cr, Fe and Co too low in energy beside many of their compounds, so one that has been made can seem unstable, most of all where that element is among its competing phases.", "r²SCAN can give a metal moments that are too large, or that the real one lacks, and can choose the wrong order."], "values": {"is_altermagnet": false, "largest_spin_moment_within_a_sphere_μB": 3.13}, "structure": {"cell": {"a": 3.886, "c": 7.083}, "sites": [["V", "2a", 0, 0, 0], ["Fe", "2b", 0, 0, 0.5], ["Rh", "2c", 0, 0.5, 0.25], ["Ir", "2d", 0, 0.5, 0.75]], "relaxed_in": "r²SCAN", "starting_structure": "a calculated one from the Alexandria database"}, "ground_state": {"method": "r²SCAN", "program": "dft", "energy_above_hull_meV_per_atom": 47, "magnetic_order": "antiferromagnetic"}, "notes_on_the_results": {"notes": ["It isn't an altermagnet, since a translation takes one spin's atoms to the other's, which makes the two spins' bands the same at every k-point. None of the orders that were searched is one."]}}